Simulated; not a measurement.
{"formula": "Sc2CuAu2ZnAl2", "space_group": "P-4m2", "property": "Mössbauer parameters", "of": {"nucleus": "197Au"}, "method": {"name": "r²SCAN", "program": "dft", "known_error": "Those of linear gold(I) were 11 to 38% too small, and those of square-planar gold(III) up to 1.9 mm/s off, most of all where the measured one is near zero."}, "notes": ["Spin–orbit coupling is left out, which can move the gradients at and beside Au. In our tests it moved some heavy elements' by next to nothing, and Bi's in Bi₂Se₃ by over half.", "The line was fitted to shifts from −1.47 to +2.45 mm/s, so one outside that range may be further off."], "caution": "Some of these results are doubtful; see the notes after them.", "structure": {"cell": {"a": 4.531, "c": 6.414}, "sites": [["Sc", "2g", 0, 0.5, 0.2476], ["Cu", "1a", 0, 0, 0], ["Au", "1b", 0.5, 0.5, 0], ["Au", "1d", 0, 0, 0.5], ["Zn", "1c", 0.5, 0.5, 0.5], ["Al", "2g", 0, 0.5, 0.7579]], "relaxed_in": "r²SCAN", "starting_structure": "a calculated one from the Open Quantum Materials Database"}, "values": {"sites": {"Au1": {"isomer_shift_mm_per_s": null, "quadrupole_splitting_mm_per_s": 0.23, "Vzz_1e21_V_per_m2": 2.15, "asymmetry": 0, "Vzz_axis": "along c"}, "Au2": {"isomer_shift_mm_per_s": null, "quadrupole_splitting_mm_per_s": -0.22, "Vzz_1e21_V_per_m2": -2.09, "asymmetry": 0, "Vzz_axis": "along c"}}}, "ground_state": {"method": "r²SCAN", "program": "dft", "energy_above_hull_meV_per_atom": 57, "magnetic_order": "none"}, "notes_on_the_results": {"notes": ["The parameters are for atoms at rest. Velocities are for the γ ray of 77.3 keV. The splitting has the sign of eQVzz, for the ground level's tabulated quadrupole moment Q of +547 mb (Stone, IAEA, INDC(NDS)-0833, 2021). A site's number counts its element's sites in the structure's order.", "At Au1 the isomer shift comes out as +4.92 mm/s.", "At Au2 the isomer shift comes out as +4.61 mm/s.", "At Au2, a coarser mesh of k-points changes the quadrupole splitting by 0.02 mm/s.", "By Löwdin's projections in the DFT code, Au1's d orbitals hold 9.56 electrons, and dxy + dx²−y² − (dxz + dyz)/2 − dz² is 0.00, with z along the axis of Vzz; Au2's d orbitals hold 9.57 electrons, and dxy + dx²−y² − (dxz + dyz)/2 − dz² is 0.00, with z along the axis of Vzz. These counts move charge from anions to cations, so they compare only between sites with like neighbours, and to about 0.03 electron. A positive imbalance makes Vzz more positive, but uneven p orbitals, which aren't counted, often outweigh it.", "The isomer shift is against a source in Pt, from the density at the nucleus by a straight line that is fitted to the measured shifts of 12 sites. It misses those by nearly a fifth of their range, so the shift isn't given as a value."]}, "run_times": {"this_property": ["r²SCAN single point with electric field gradients (8 atoms, 2,916 k-points): 84 s on 4 vCPUs (Intel Xeon).", "r²SCAN single point with electric field gradients on a coarser k-mesh as a check (8 atoms, 1,372 k-points): 32 s on 4 vCPUs (Intel Xeon).", "r²SCAN single point (8 atoms, 640 k-points): 38 s on 4 vCPUs (AMD EPYC).", "Together these used 10 vCPU-minutes."]}}